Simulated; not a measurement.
{"formula": "CaBi2O4", "space_group": "C2/m", "property": "point defect", "of": {"defect": "Sn on Bi's site"}, "method": {"name": "r²SCAN supercell at one k-point, searched from several starting structures in PBEsol, corrected for its size, and set against HSE06's band edges", "program": "VASP 6.6.1, with our DFT code for the band edges and the permittivity, and pydefect 0.10.1 for the correction"}, "notes": ["Charges from +1 to −1 were calculated, in a supercell of 56 atoms whose images lie 9.7 Å apart. There, at one mean-value k-point, away from Γ, VASP relaxed eight defect structures with PBEsol, and then, with r²SCAN, the best at each charge that the defect held. A relaxation stops, often at its first step in the second functional, once it is predicted to gain under 4 meV more in the first or 8 meV in the second, and that gain is counted. One that runs out of steps may have up to 50 meV left. The size correction (after Kumagai and Oba) uses a static permittivity of 7 to 43 by axis.", "Only the nearest neighbours are listed, so longer bonds may be left out. In such a compound of Bi, HSE06's gap may be too wide as well as too narrow, and the levels' depths err with it. The edges' error also passes into the formation energies of charged states, and of those with a shallow or localised carrier."], "caution": "Some of these results are doubtful; see the notes after them.", "values": {"host_band_gap_eV": 2.91, "stable_charges": null, "transition_levels": [{"charges": "+1/0", "above_valence_band_eV": null, "below_conduction_band_eV": null}, {"charges": "0/-1", "above_valence_band_eV": null, "below_conduction_band_eV": null}], "formation_energy_with_fermi_level_at_valence_band_top_eV": {"+1": -0.12, "0": null, "-1": 3.87}, "formation_energy_with_fermi_level_in_mid_gap_eV": null, "growth_for_these_energies": {"favours_the_defect": "most", "chemical_potentials_from_elements_at_0_K_eV": {"Sn": -1.61, "Bi": 0.0}, "in_equilibrium_with": ["the phases into which the crystal would decompose, in its place", "elemental Bi", "solid Bi₂O₃ from the Materials Project", "solid Ca₄Bi₆O₁₃ from the Materials Project", "solid Ca₂SnO₄ from the Materials Project"]}, "unpaired_electrons": {"+1": 0, "0": 1, "-1": 0}}, "structure": {"cell": {"a": 11.241, "b": 3.519, "c": 6.653, "beta": 112.82}, "sites": [["Ca", "2a", 0, 0, 0], ["Bi", "4i", 0.2131, 0, 0.7294], ["O", "4i", 0.1831, 0, 0.3236], ["O", "4i", 0.368, 0, 0.0434]], "relaxed_in": "r²SCAN", "starting_structure": "a calculated one from the Alexandria database"}, "ground_state": {"method": "r²SCAN", "program": "our DFT code", "energy_above_hull_meV_per_atom": 27, "magnetic_order": "none"}, "notes_on_the_results": {"notes": ["Aligned by the mean electrostatic potential, HSE06's valence-band top lies 0.47 eV below r²SCAN's, and its conduction-band bottom 0.25 eV above r²SCAN's, whose gap is 2.19 eV with the supercell's settings. These values leave out spin–orbit coupling, which narrows the ground state's gap by 0.07 eV. Unless it is said below, a deep level stays put while those edges move, so its depth changes by that edge's shift.", "The charges' crossing (+1/−1) lies 1.99 eV above the valence-band top.", "At a charge of −1, it has 4 O at 2.18 to 2.52 Å, where Bi had 4 O at 2.14 to 2.59 Å. At a charge of +1, it has 5 O at 1.99 to 2.15 Å, where Bi had 4 O at 2.14 to 2.59 Å (of which 1 O is now 3.17 Å away), and lies 0.6 Å off the site. At a charge of 0 the defect has the localised electron. 39% of its orbital is on one Sn, with 40% in all on four O nearby. The Sn's 5 bonds to O, of 1.99 to 2.15 Å, lengthen by between 0.07 and 0.32 Å. The Sn moves 0.26 Å relative to those neighbours.", "These energies put the crystal 14 meV per atom above its competing phases of other formulas, which is within the functional's error, so it is taken as level with them, which narrows the chemical potentials' range or fixes them.", "These further numbers aren't settled. The distortion that traps the electron costs 1.31 eV, so that its light would peak at 0.56 eV.", "At a charge of 0 the electron is loosely trapped. In our tests such ones came out up to 1.1 eV deeper than in HSE06, so that charge's energy and levels aren't settled. That charge may be the lowest in mid-gap, so the energy there isn't settled.", "These numbers aren't settled, and are only for information. The charges that came out stable are +1, 0 and −1. With the Fermi level at the valence-band top, the formation energy came out at 1.75 eV at a charge of 0. A localised carrier's energy is from an orbital of the distorted cell without it, and moves with its band edge from r²SCAN to HSE06. Counted from the valence-band top, the runs put the level (+1/0) at 1.87 eV and the level (0/−1) at 2.11 eV. In mid-gap the formation energy came out at 1.34 eV.", "O₂ is taken as no richer than at 1000 K and 1 bar, and all else is at 0 K. With the Fermi level less than 0.12 eV above the valence-band top its energy is below zero, so it would form until it had pushed the Fermi level back.", "The remaining notes are on the crystal's structure and ground state.", "The crystal lies 27 meV per atom above another structure of this formula, one from the Materials Project in space group C2/c.", "Without spin–orbit coupling, a wide gap in r²SCAN of an oxide of Bi is typically within about 10% of the measured edge of absorption."], "on_the_method": {"known_error": "Twenty donors' levels were 0.15 eV from measured ones on average, but the seven deeper than 0.1 eV were 0.4 off and the worst 1.4; formation energies were 0.5 eV off for Schottky and Frenkel pairs, nearly all in halides, and a like calculation of neutral oxygen vacancies was 0.8 eV off."}}, "run_times": {"this_property": ["Our DFT code, r²SCAN single point (7 atoms, 80 k-points): 6 s on 4 vCPUs (AMD EPYC).", "Our DFT code, HSE06 single point with band energies (7 atoms, 80 k-points, bands at 2 k-points): 36 s on 16 vCPUs (AMD EPYC).", "Our DFT code, r²SCAN single point with band energies (7 atoms, 225 k-points, bands at 4 k-points): 9 s on 4 vCPUs (AMD EPYC).", "Our DFT code, r²SCAN DFPT Γ-point phonons, permittivity and Born charges with their ground state (7 atoms, 120 k-points, further k-points of its own for the field's response): 20 s on 16 vCPUs (AMD EPYC).", "pydefect, finite-size charge corrections, 14 runs: 2 to 3 s each on 4 vCPUs, summing to 33 s.", "Its runs, timed or not, include those on the perfect crystal, and any on an element, but not those behind its hull of competing phases."]}}